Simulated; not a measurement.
{"formula": "LaIn3", "space_group": "Pm-3m", "property": "relaxed structure and ground state", "method": {"name": "B3LYP", "program": "dft", "in_general": "The crystal is relaxed with density functional theory in a plane-wave PAW code, using B3LYP, a hybrid functional that was fitted to molecules, with a fifth of exact exchange, with spin. DFT starts from a learned potential's guess (PET-MAD or PET-OMat) where that lies near the starting structure, and from the starting structure too where the guess goes far. A few collinear magnetic orders are tried wherever a moment survives, and the relaxation keeps the starting symmetry unless such an order lowers it. All this is at 0 K, for perfectly ordered crystals, without zero-point energy, spin–orbit coupling, a Hubbard U or long-range dispersion forces. Here r²SCAN relaxes each crystal first and searches its magnetic orders. B3LYP then relaxes it again on a coarser k-mesh, and its energy is corrected to the usual mesh by the change that r²SCAN shows between the two. In HSE06, where we tested it, that leaves an error of about 2 meV per atom in an insulator, and up to 20 in a metal. Where both functionals give a crystal no moments and a gap of over 0.15 eV, and r²SCAN shows that the coarser mesh displaces its structure, that is corrected in the same way."}, "notes": ["B3LYP began from r²SCAN's result, and ran on a coarser k-mesh. Its energy is corrected to the usual mesh by the change that r²SCAN shows between the two, which in a metal leaves it uncertain by 5 to 20 meV per atom."], "values": {"volume_Å3_per_atom": 28.71, "density_g_per_cm3": 6.99, "formation_energy_eV_per_atom": -0.528, "band_gap_eV": 0.0, "magnetic_order": "none"}, "structure": {"cell": {"a": 4.86}, "sites": [["La", "1a", 0, 0, 0], ["In", "3c", 0, 0.5, 0.5]], "relaxed_in": "B3LYP", "starting_structure": "a calculated one from the Materials Project", "before_relaxation": {"space_group": "Pm-3m", "cell": {"a": 4.774}, "sites": [["La", "1a", 0, 0, 0], ["In", "3c", 0, 0.5, 0.5]]}}, "notes_on_the_results": {"notes": ["Relaxed LaIn₃: space group Pm-3m, 4 atoms in the primitive cell, 28.71 Å³ per atom, 6.99 g/cm³", "Neighbours: La has 12 In at 3.44 Å [cuboctahedron]. In has 4 La at 3.44 Å and 8 In at 3.44 Å [cuboctahedron].", "Formation energy: −0.528 eV per atom, from double hcp La (space group P6_3/mmc) and tetragonal In (space group I4/mmm).", "Magnetism: no moments. No lower state with moments came from a search in r²SCAN.", "r²SCAN had relaxed the crystal to 27.08 Å³ per atom.", "Band gap (B3LYP): none, so it is a metal."]}, "run_times": {"this_calculation": ["r²SCAN single point, 10 runs: from 3 s (4 atoms, 500 k-points, light settings) to 11 s (8 atoms, 250 k-points, spin-polarised, light settings) on 4 vCPUs, summing to 56 s.", "r²SCAN relaxation, 2 runs (4 atoms, 4 steps): 5 s (500 k-points) and 14 s (2,048 k-points) on 4 vCPUs.", "B3LYP relaxation (4 atoms, 256 k-points, 5 steps): 91 s on 16 vCPUs (Intel Xeon).", "Together these used 29 vCPU-minutes."]}}